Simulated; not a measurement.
{"formula": "Zn5Al", "space_group": "P4/mmm", "property": "plasma frequency and Fermi velocity", "method": {"name": "r²SCAN", "program": "The DFT code and BoltzTraP2 26.3.1", "known_error": "In our tests on 28 metals, its plasma frequencies missed the measured ones by 13% in the median and were mostly too high, most of all in the magnets Fe and FeSn, at 1.7 and 2.6 times the measured."}, "notes": ["BoltzTraP2 interpolated the bands from 1377 irreducible k-points. The sums over the Fermi surface are at 300 K, without spin–orbit coupling. The plasma frequency is Drude's, unscreened. All electrons are taken to have one mean free path λ, which isn't calculated. Correlations that make electrons heavier are left out."], "structure": {"cell": {"a": 2.756, "c": 11.562}, "sites": [["Zn", "1a", 0, 0, 0], ["Zn", "2g", 0, 0, 0.3268], ["Zn", "2h", 0.5, 0.5, 0.1623], ["Al", "1d", 0.5, 0.5, 0.5]], "relaxed_in": "r²SCAN", "starting_structure": "a calculated one from the Alexandria database"}, "values": {"plasma_frequency_eV": 10.11, "rms_fermi_velocity_1e5_m_per_s": 14.4, "resistivity_times_mean_free_path_1e-16_ohm_m2": 7.33, "lowest_plasma_frequency_eV": 9.39, "highest_plasma_frequency_eV": 10.45, "resistivity_times_mean_free_path_along_best_axis_1e-16_ohm_m2": 6.99, "resistivity_times_mean_free_path_along_worst_axis_1e-16_ohm_m2": 8.14}, "ground_state": {"method": "r²SCAN", "program": "dft", "energy_above_hull_meV_per_atom": 32, "magnetic_order": "none"}, "notes_on_the_results": {"notes": ["The plasma frequency is 10.45 eV in the ab plane and 9.39 along c, with a root mean square of 10.11. On their own k-mesh, these sums have 0.27 states per eV and atom at the Fermi level.", "The resistivity times λ is 6.99 × 10⁻¹⁶ Ω m² in the ab plane and 8.14 along c, with a harmonic mean of 7.33."]}, "run_times": {"this_property": ["r²SCAN single point with band energies, 5 runs (6 atoms, 484 k-points): from 11 s (bands at 98 k-points) to 15 s (bands at 320 k-points) on 4 vCPUs (AMD EPYC), summing to 65 s.", "r²SCAN single point with band energies, 3 runs (6 atoms, 484 k-points): from 7 s (bands at 570 k-points) to 8 s (bands at 688 k-points) on 16 vCPUs (AMD EPYC), summing to 22 s.", "BoltzTraP2, band interpolation and Boltzmann transport, 4 runs (6 atoms, 8 bands): from 12 s (98 irreducible k-points) to 23 s (1,377 irreducible k-points) on 4 vCPUs (AMD EPYC), summing to 63 s.", "Together these used 14 vCPU-minutes."]}}